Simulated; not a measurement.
{"material": "amorphous Al₀.₆Y₀.₄O₁.₅ on 4H-SiC", "family": "amorphous insulators on GaN and silicon carbide", "design": {"channel": "4H-SiC", "host": "Al", "guest": "Y", "share": 0.4, "nitrogen": 0}, "what": "one cell of amorphous Al₀.₆Y₀.₄O₁.₅", "formula": "Al26Y18O66", "method": "Quenched from the melt with the learned potential PET-MAD, which also gave the vibrations, and relaxed with its cell in r²SCAN (our DFT code). The gap with vibrations is from one snapshot, so its difference from the gap at rest is noisy. A gap is at Γ. It passes over one filled level for every 20 anions, and up to as many empty ones that are spread over fewer than ten atoms. The optical permittivity is from r²SCAN in VASP.", "check_against_measurements": {"summary": "Barriers for holes were compared with 18 photoemission values from three groups, mostly of simple oxides on GaN. A change of insulator within one group's values was 0.63 eV off, against 1.03 eV for predicting no change, but among the metal oxides alone it was hardly better than predicting no change. Barriers for electrons failed the same check (1.6 eV off, no better than no change), and oxynitrides, the interface's own dipole and the other properties are unchecked.", "properties": {"barrier for holes": {"bar": "missed, with an error in a change of 0.63 eV, where 0.5 was allowed and predicting no change gives 1.03", "least_change_taken_as_resolved": "0.65 eV"}}, "failed": {"barrier for electrons": "an error in a change of 1.63 eV, against a bar of 0.50 and 1.60 for predicting no change"}}, "known_limit": "Against 12 measured cases on GaN and SiC, ten of this method's conduction edges were within about 0.8 eV, as often high as low. MgO's was about 3 eV too low, and that of an oxide of Al and Ti 1.5 eV too high. So a change in the barrier for electrons between insulators was no better than predicting none.", "caveats": ["By our own rule, a cell is partly crystallised if its cations' strongest Bragg peak is over half a perfect crystal's. Glassy ones have 0.15 to 0.4 of it, and some lie between.", "The hybrid's gaps of these glasses can miss those of real films by about 2 eV either way. Silica's is 9.9 eV against a measured 8.9 (Afanas'ev and Stesmans, 2000), and MgO's barriers on GaN are 2.3 eV for holes and 0.1 for electrons, against a measured 1.2 and 2.8 (Supardan and colleagues, 2019)."], "quench_ps": 13.8, "partly_crystallised": false, "density_g_cm3": 3.993, "optical_permittivity_zz": 3.19, "gap_ev": {"r2scan": 4.447, "hse06": 5.47, "dielectric_dependent_pbe0": 6.819, "dielectric_dependent_pbe0_with_vibrations": 6.478}, "cations": {"Al": {"anions_around": 4.423, "median_bond_angstrom": 1.799}, "Y": {"anions_around": 6.722, "median_bond_angstrom": 2.325}}, "largest_force_left_ev_angstrom": 0.044, "structure_from_learned_potential": {"lattice_angstrom": [[11.178, 0.0, 0.0], [0.0, 11.178, 0.0], [0.0, 0.0, 11.178]], "sites_fractional": [["Al", 0.2094, 0.2607, 0.3932], ["O", 0.6724, 0.7328, 0.7084], ["O", 0.3489, 0.5804, 0.8854], ["Al", 0.8974, 0.9058, 0.6688], ["O", 0.9551, 0.2384, 0.2131], ["O", 0.0316, 0.2466, 0.8112], ["O", 0.9619, 0.0184, 0.3816], ["Y", 0.5351, 0.5885, 0.5893], ["O", 0.1576, 0.4438, 0.1246], ["O", 0.588, 0.0548, 0.1383], ["O", 0.2064, 0.8875, 0.4048], ["O", 0.5496, 0.173, 0.7937], ["O", 0.9477, 0.579, 0.4186], ["O", 0.4304, 0.2479, 0.1235], ["Y", 0.5012, 0.9131, 0.0116], ["Al", 0.92, 0.1663, 0.3506], ["Y", 0.9277, 0.5845, 0.9475], ["O", 0.5102, 0.9502, 0.6433], ["Al", 0.698, 0.1344, 0.8516], ["Al", 0.4061, 0.7259, 0.8336], ["O", 0.3268, 0.3538, 0.4401], ["Al", 0.4662, 0.1234, 0.2093], ["Al", 0.0085, 0.0959, 0.8404], ["O", 0.728, 0.2946, 0.7722], ["Y", 0.8348, 0.608, 0.2636], ["O", 0.8638, 0.3996, 0.9412], ["O", 0.1094, 0.4636, 0.8597], ["O", 0.0479, 0.4835, 0.6138], ["O", 0.0987, 0.3901, 0.3662], ["Al", 0.9839, 0.4309, 0.4758], ["Y", 0.308, 0.5445, 0.3571], ["O", 0.2194, 0.2695, 0.0011], ["O", 0.9593, 0.5535, 0.1392], ["O", 0.2429, 0.9458, 0.6475], ["Al", 0.3925, 0.4352, 0.8015], ["Al", 0.4792, 0.2892, 0.4557], ["O", 0.4835, 0.7693, 0.1406], ["Y", 0.3707, 0.0786, 0.7488], ["O", 0.3797, 0.4811, 0.1812], ["O", 0.3341, 0.8544, 0.8889], ["O", 0.9317, 0.8329, 0.8056], ["Y", 0.5627, 0.7774, 0.3132], ["Al", 0.713, 0.3798, 0.9131], ["O", 0.3469, 0.0146, 0.1858], ["O", 0.176, 0.6562, 0.2616], ["Al", 0.851, 0.9272, 0.2981], ["Al", 0.1623, 0.3122, 0.8632], ["Al", 0.4867, 0.2305, 0.972], ["Y", 0.9134, 0.3843, 0.7407], ["O", 0.8353, 0.9952, 0.1553], ["Al", 0.0762, 0.3405, 0.2129], ["O", 0.7503, 0.409, 0.3297], ["O", 0.848, 0.0977, 0.8886], ["Y", 0.1387, 0.8766, 0.8095], ["Al", 0.77, 0.3124, 0.4579], ["Al", 0.6927, 0.6599, 0.8586], ["O", 0.9296, 0.2699, 0.4679], ["Al", 0.2895, 0.3229, 0.6089], ["O", 0.1924, 0.0778, 0.8372], ["O", 0.6302, 0.5937, 0.2248], ["O", 0.2073, 0.657, 0.5065], ["O", 0.0438, 0.988, 0.9648], ["O", 0.4102, 0.0886, 0.9493], ["O", 0.761, 0.1654, 0.3526], ["O", 0.5454, 0.7291, 0.9071], ["O", 0.2929, 0.3012, 0.7723], ["O", 0.4307, 0.2365, 0.6021], ["O", 0.003, 0.022, 0.6952], ["O", 0.6548, 0.2425, 0.9859], ["O", 0.5025, 0.1708, 0.3549], ["O", 0.655, 0.9654, 0.8696], ["O", 0.1658, 0.2391, 0.5558], ["Y", 0.8545, 0.9099, 0.9717], ["O", 0.45, 0.9273, 0.3967], ["Y", 0.5043, 0.5809, 0.064], ["Y", 0.7538, 0.1665, 0.1509], ["Y", 0.8376, 0.6381, 0.5875], ["O", 0.1178, 0.668, 0.9985], ["O", 0.7075, 0.9067, 0.3635], ["Y", 0.3492, 0.8204, 0.5409], ["Y", 0.2235, 0.0824, 0.0319], ["O", 0.648, 0.5205, 0.9345], ["O", 0.8244, 0.4318, 0.5609], ["O", 0.2519, 0.1087, 0.4003], ["O", 0.7873, 0.7209, 0.9755], ["O", 0.2119, 0.2542, 0.2288], ["O", 0.3049, 0.4811, 0.6523], ["O", 0.442, 0.6726, 0.4287], ["Al", 0.5835, 0.2861, 0.6846], ["Al", 0.3112, 0.9813, 0.3354], ["O", 0.6421, 0.2515, 0.5376], ["O", 0.8271, 0.5721, 0.7751], ["Y", 0.0663, 0.7504, 0.3982], ["O", 0.949, 0.8042, 0.5588], ["Al", 0.176, 0.5751, 0.6343], ["O", 0.753, 0.9636, 0.6369], ["Al", 0.6329, 0.5069, 0.3557], ["Al", 0.1128, 0.5929, 0.1382], ["Y", 0.618, 0.0398, 0.4728], ["Al", 0.1905, 0.594, 0.8832], ["O", 0.1641, 0.6791, 0.754], ["O", 0.6856, 0.6285, 0.4516], ["O", 0.5284, 0.4332, 0.7137], ["O", 0.5255, 0.4413, 0.4418], ["Al", 0.3004, 0.3504, 0.1219], ["O", 0.4453, 0.3785, 0.9393], ["O", 0.4189, 0.7078, 0.6821], ["Y", 0.1173, 0.0432, 0.5303], ["Al", 0.6374, 0.8936, 0.7204], ["O", 0.9107, 0.7849, 0.2745]]}, "structure_after_r2scan": {"lattice_angstrom": [[11.194, -0.059, -0.105], [-0.059, 11.056, -0.223], [-0.105, -0.223, 11.288]], "sites_fractional": [["Al", 0.2084, 0.2583, 0.3924], ["O", 0.6709, 0.7313, 0.7084], ["O", 0.3493, 0.5807, 0.8863], ["Al", 0.8961, 0.9086, 0.6667], ["O", 0.9504, 0.237, 0.2175], ["O", 0.0322, 0.2481, 0.8084], ["O", 0.9606, 0.018, 0.3814], ["Y", 0.5364, 0.5896, 0.5913], ["O", 0.1504, 0.44, 0.1316], ["O", 0.5855, 0.0591, 0.1368], ["O", 0.2075, 0.8842, 0.404], ["O", 0.5534, 0.1701, 0.7861], ["O", 0.9463, 0.5745, 0.4197], ["O", 0.4301, 0.2513, 0.1267], ["Y", 0.5031, 0.9124, 0.0096], ["Al", 0.9182, 0.165, 0.3519], ["Y", 0.9258, 0.5907, 0.9506], ["O", 0.5094, 0.9461, 0.6391], ["Al", 0.6988, 0.135, 0.8489], ["Al", 0.4036, 0.7252, 0.8316], ["O", 0.3272, 0.3524, 0.4415], ["Al", 0.4637, 0.1248, 0.2088], ["Al", 0.0085, 0.0987, 0.8388], ["O", 0.7296, 0.295, 0.773], ["Y", 0.8317, 0.602, 0.2667], ["O", 0.8695, 0.4026, 0.9396], ["O", 0.1134, 0.4621, 0.8589], ["O", 0.0471, 0.4869, 0.6157], ["O", 0.0994, 0.387, 0.3698], ["Al", 0.9845, 0.4299, 0.4778], ["Y", 0.3046, 0.5429, 0.3581], ["O", 0.2251, 0.2721, 0.9982], ["O", 0.9555, 0.5599, 0.1392], ["O", 0.2428, 0.9468, 0.6458], ["Al", 0.3961, 0.4355, 0.803], ["Al", 0.4784, 0.2879, 0.4581], ["O", 0.4881, 0.769, 0.1362], ["Y", 0.3722, 0.0809, 0.7493], ["O", 0.3758, 0.4851, 0.18], ["O", 0.3332, 0.8556, 0.8897], ["O", 0.9303, 0.8343, 0.7992], ["Y", 0.5603, 0.7741, 0.3115], ["Al", 0.7182, 0.381, 0.9144], ["O", 0.3457, 0.0128, 0.1842], ["O", 0.1753, 0.6552, 0.266], ["Al", 0.8485, 0.9247, 0.2958], ["Al", 0.1665, 0.3102, 0.8609], ["Al", 0.4895, 0.2352, 0.9786], ["Y", 0.915, 0.3861, 0.7406], ["O", 0.8338, 0.9943, 0.1562], ["Al", 0.0741, 0.3364, 0.2168], ["O", 0.7454, 0.4037, 0.3296], ["O", 0.8496, 0.0996, 0.8835], ["Y", 0.1385, 0.8799, 0.8012], ["Al", 0.7668, 0.312, 0.4582], ["Al", 0.6926, 0.6609, 0.858], ["O", 0.9285, 0.2716, 0.4694], ["Al", 0.291, 0.3218, 0.609], ["O", 0.1941, 0.0818, 0.8364], ["O", 0.6265, 0.5879, 0.2269], ["O", 0.2077, 0.6552, 0.5097], ["O", 0.0464, 0.9932, 0.9606], ["O", 0.4157, 0.0916, 0.9476], ["O", 0.7593, 0.1629, 0.3544], ["O", 0.5449, 0.7276, 0.9033], ["O", 0.2968, 0.2995, 0.7713], ["O", 0.431, 0.2362, 0.6006], ["O", 0.0047, 0.0236, 0.6926], ["O", 0.6578, 0.2442, 0.9858], ["O", 0.5003, 0.1688, 0.355], ["O", 0.6551, 0.9666, 0.8672], ["O", 0.1658, 0.2386, 0.5536], ["Y", 0.8574, 0.9163, 0.9677], ["O", 0.449, 0.9265, 0.3942], ["Y", 0.504, 0.5779, 0.0607], ["Y", 0.7502, 0.1677, 0.1558], ["Y", 0.8391, 0.6383, 0.5918], ["O", 0.1193, 0.6659, 0.0046], ["O", 0.7054, 0.9065, 0.3593], ["Y", 0.3519, 0.8215, 0.5393], ["Y", 0.2277, 0.0824, 0.0286], ["O", 0.6555, 0.5234, 0.9395], ["O", 0.8215, 0.4335, 0.5625], ["O", 0.2461, 0.1056, 0.3946], ["O", 0.7882, 0.7305, 0.9726], ["O", 0.2105, 0.2516, 0.2272], ["O", 0.3051, 0.4799, 0.6557], ["O", 0.4429, 0.671, 0.4288], ["Al", 0.5853, 0.2859, 0.685], ["Al", 0.3102, 0.9776, 0.332], ["O", 0.642, 0.2501, 0.5385], ["O", 0.8254, 0.573, 0.7767], ["Y", 0.0644, 0.7466, 0.4013], ["O", 0.9503, 0.8059, 0.5576], ["Al", 0.1795, 0.5758, 0.6362], ["O", 0.7508, 0.9632, 0.6362], ["Al", 0.6303, 0.5051, 0.3572], ["Al", 0.1104, 0.5918, 0.1405], ["Y", 0.6167, 0.0388, 0.4733], ["Al", 0.1909, 0.5957, 0.8864], ["O", 0.1665, 0.6793, 0.7597], ["O", 0.686, 0.6286, 0.4547], ["O", 0.5301, 0.4357, 0.7156], ["O", 0.5276, 0.439, 0.4441], ["Al", 0.2958, 0.351, 0.126], ["O", 0.4532, 0.3818, 0.9394], ["O", 0.4154, 0.7077, 0.6812], ["Y", 0.1171, 0.0413, 0.5279], ["Al", 0.6365, 0.8936, 0.7179], ["O", 0.9086, 0.7813, 0.2789]]}, "run_times": ["r²SCAN and HSE06 on the channel's crystal in our DFT code (8 atoms): 8 s on 16 vCPUs (Intel Xeon).", "melt, quench and vibrations of the glass with PET-MAD, 6 runs (110 atoms): 780 to 2,327 s each on 4 vCPUs (AMD EPYC, Intel Xeon).", "r²SCAN relaxation of the glass in our DFT code, 6 runs (110 atoms): 88 to 298 s each on 16 vCPUs (AMD EPYC, Intel Xeon).", "levels of the glass in our DFT code, once with HSE06 and twice with dielectric-dependent PBE0, 6 runs (110 atoms): 151 to 569 s each on 16 vCPUs (AMD EPYC).", "melt and quench of the insulator on the channel with PET-MAD, 10 runs (285 atoms): 1,357 to 2,063 s each on 16 vCPUs (AMD EPYC, Intel Xeon).", "r²SCAN relaxation of the stack in our DFT code, 10 runs (381 atoms): 159 to 447 s each on 16 vCPUs (AMD EPYC, Intel Xeon)."]}